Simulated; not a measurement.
{"formula": "Ba2BiTaO6", "space_group": "Fm-3m", "property": "refractive index and optical absorption", "method": {"name": "r²SCAN by independent particles, moved to HSE06's gap, without excitons, local fields, phonons or spin–orbit coupling", "program": "dft", "known_error": "In our tests on 54 crystals with direct gaps over 1.2 eV, it missed the refractive index measured below the gap by 3% on average, while Abbe numbers were about a quarter too high, and absorption near the edge was often only half the measured."}, "notes": ["If p, d or f levels of Bi form a band edge, spin–orbit coupling mixes them, which can brighten a weak or forbidden transition, though not one that parity forbids.", "The onsets share the error of HSE06's gap. In our tests on 25 oxides of early transition metals to which it gave 2 to 4 eV, HSE06 missed the measured gap, mostly an edge of absorption, by 0.4 eV on average, and was usually too wide.", "The remaining notes are on the crystal's structure and ground state.", "A real form can lie above another if it is made at high pressure or temperature. DFT can also misrank two forms, as r²SCAN puts rutile above anatase, and hcp Co above bcc.", "With spin–orbit coupling a gap in r²SCAN is usually too narrow, so it needn't be nearer the real one than the gap without."], "caution": "Some of these results are doubtful; see the notes after them.", "structure": {"cell": {"a": 8.605}, "sites": [["Ba", "8c", 0.25, 0.25, 0.25], ["Bi", "4a", 0, 0, 0], ["Ta", "4b", 0.5, 0.5, 0.5], ["O", "24e", 0.2692, 0, 0]], "relaxed_in": "r²SCAN", "starting_structure": "a calculated one from the Materials Project"}, "values": {"refractive_index_at_long_wavelengths": 2.18, "electronic_permittivity": 4.74, "refractive_index_at_589_nm": 2.25, "abbe_number": 23, "onset_of_direct_absorption_at_1_per_μm_eV": 3.83, "onset_above_band_gap_eV": 0.11, "onset_of_direct_absorption_at_10_per_μm_eV": 4.22, "direct_absorption_at_589_nm_per_μm": 0, "efficiency_of_an_ideal_solar_cell_0.5_μm_thick_by_direct_absorption_percent": 0.3}, "ground_state": {"method": "r²SCAN", "program": "dft", "energy_above_hull_meV_per_atom": 25, "magnetic_order": "none"}, "notes_on_the_results": {"notes": ["Every transition is moved up by 0.72 eV, which makes the least direct gap 3.72 eV, as in HSE06. That is also its band gap.", "The transition across r²SCAN's least direct gap, at L, is weak: its Kane energy 2|p|²/m is 0.49 eV, as a mean over polarisations. The first transition at that point whose mean Kane energy is 1 eV or more lies 0.20 eV higher.", "Up to 11 eV, the mean ε₂, smoothed, has peaks of 8.8 at 6.6 eV and 5.3 at 9.0 eV.", "Spin–orbit coupling, which is left out, narrows the least direct gap by 0.74 eV, and may move the onsets by as much. A solar cell's efficiency could be far from this one.", "The remaining notes are on the crystal's structure and ground state.", "Another structure of this formula, one from the Materials Project in space group C2/m, lies 15 meV per atom below the crystal.", "Without spin–orbit coupling, a wide gap in r²SCAN of an oxide of Bi is typically within about 10% of the measured edge of absorption."]}, "run_times": {"this_property": ["HSE06 single point with band energies (10 atoms, 4×4×4 k-mesh, bands at 1 k-point): 15 s on 16 vCPUs (AMD EPYC).", "r²SCAN single point with independent-particle optics, 2 runs (10 atoms, 5×5×5 k-mesh): 7 s (1 k-point for the optics, 33 empty bands) and 1.7 min (49 empty bands) on 4 vCPUs (AMD EPYC).", "Together these used 11 vCPU-minutes."]}}